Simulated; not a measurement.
{"reaction": "Ge(OEt)2 → GeH(OEt) + MeCHO", "what": "β-Hydride elimination from OEt in diethoxogermanium, in the gas", "ligands": {"OEt": "ethoxo"}, "about": "Each species is calculated as one uncharged molecule in vacuum, in its lowest form found, whatever its form in a real solid, liquid or vapour. Molecules are chosen to fill series, and some have never been made.", "series": ["β-Hydride elimination from OEt in M(OEt)2, in the gas", "β-Hydride elimination from X in GeX2, in the gas"], "method": {"program": "The DFT code, in Gaussian basis sets, with all electrons and scalar relativity (X2C).", "structures": "Shapes, conformers and spins were searched with the learned potential OrbMol-v2. The lowest few of each spin were then relaxed in PBE0-D3(BJ), which also gave the harmonic vibrations. That used x2c-TZVPPall on C and H, and the energies' basis on other atoms.", "energies": "Single points on those structures, each with a search for lower electronic states, in x2c-TZVPPall (quadruple zeta from K on) with added diffuse functions, and with no counterpoise correction. Open shells are unrestricted, and so is a singlet where that lowers it. Each species has the spin that is lowest in ωB97M-V, which is the main method. ωB97M(2) is a double hybrid.", "CCSD(T)": "On restricted Hartree–Fock orbitals, in x2c-TZVPPall, plus MP2's change on going to x2c-QZVPPall with added diffuse functions. Hf to Hg instead have cc-pwCVTZ-PP and cc-pwCVQZ-PP, with core potentials. The valence is correlated, with any shells just under it, and the rest is frozen. It isn't extrapolated to a complete basis.", "thermal_terms": "An ideal gas at 1 bar, of rigid rotors with PBE0-D3(BJ)'s unscaled harmonic vibrations. The entropy of modes under about 100 cm⁻¹ is damped by Grimme's formula. Only one conformer counts, so entropies and free energies of floppy molecules are rough. All the methods share these terms, and the spin–orbit shift.", "charges_and_bond_orders": "Intrinsic charges and spin populations come from the DFT code's own form of intrinsic atomic orbitals, and bond orders are Wiberg–Mayer indices in similar orbitals.", "spin_orbit_coupling": "Only degenerate radicals' first-order lowering is counted, from their PBE0 orbitals, or for a free atom from the DFT code's built-in PBE atom."}, "check_against_measurements": "This kind of step is unchecked, as the check had no such case. On 16 measured enthalpies of reductive elimination (of H2, CH4, SiH4 or a halogen, mostly from groups 13 and 14), ωB97M-V is off by a mean of 11 kJ/mol (3.7%), and passes the marks that were set beforehand.", "check_of_the_search": "Of 139 random reactions that were searched again, with 2.5 times the effort and other random starts, 0 of 263 species and 2 of 32 saddles came out over 4 kJ/mol lower. The largest fall in a barrier was 41 kJ/mol (13%). The reaction enthalpies moved by a mean of 0.1 kJ/mol (0.04%). That leaves out 1 whose repeat hadn't ended.", "products_less_reactants": {"enthalpy_at_298_K_kJ_per_mol": {"ωB97M-V": 168.3, "PBE0-D3(BJ)": 172.3, "r²SCAN-D4": 174.8, "ωB97M(2)": 172.3, "CCSD(T)": 170.1}, "agreement": "The 5 values agree on its sign. They span 6 kJ/mol, or 4% of ωB97M-V's.", "its_parts_kJ_per_mol": {"ωB97M-V electronic energy": 189.1, "spin–orbit shift": 0.0, "PBE0-D3(BJ) zero-point energy": -22.6, "heating to 298 K": 1.9}, "PBE0-D3(BJ)_entropy_at_298_K_J_per_mol_K": 175, "ωB97M-V_Gibbs_energy_at_1_bar_kJ_per_mol": {"298 K": 116, "500 K": 79, "700 K": 41}, "D3(BJ)_dispersion's_part_of_PBE0's_value_kJ_per_mol": 9.0}, "barrier": {"path": "One step, in the reactant's spin, in which a hydrogen moves from the ligand's β carbon to the centre, through a four-membered ring. No other mechanism was searched, and one may be faster.", "search": "It's the lowest found in 32 tries with the learned potential OrbMol-v2, refined in ωB97M-V. Only the potential's own saddle, which lies close by, was followed downhill to both sides.", "check_against_measurements": "This reaction counts as unchecked, as the check had too few cases like it. A check on 9 measured activation energies (of β-hydride elimination from alkyls of B, Al and Ga, and of the decay of SiH4, Si2H6 and GeH4) missed its marks, as only 5 gave a saddle in PBE0. With ωB97M-V added for such saddles, 9 of the same cases give one, and ωB97M-V is off by a mean of 10 kJ/mol (6.3%), and most on Si2H6, whose saddle lies under its products. Its changes between like molecules are 83% off, and too few are clear for a verdict.", "notes": ["PBE0-D3(BJ) gave no saddle here that could be followed down to both sides, so for this barrier the structures and vibrations of the saddle and the reactants are ωB97M-V's.", "In enthalpy the saddle lies below the separate products, so parting those takes more than this barrier."], "from_the_separate_reactants_to_the_saddle_without_tunnelling": {"enthalpy_at_298_K_kJ_per_mol": {"ωB97M-V": 145.6, "PBE0-D3(BJ)": 136.2, "r²SCAN-D4": 129.5, "ωB97M(2)": 150.5, "CCSD(T)": 149.6}, "agreement": "The 5 values agree on its sign. They span 21 kJ/mol, or 14% of ωB97M-V's.", "its_parts_kJ_per_mol": {"ωB97M-V electronic energy": 163.1, "spin–orbit shift": 0.0, "ωB97M-V zero-point energy": -17.0, "heating to 298 K": -0.5}, "ωB97M-V_entropy_at_298_K_J_per_mol_K": -4, "ωB97M-V_Gibbs_energy_at_1_bar_kJ_per_mol": {"298 K": 147, "500 K": 147, "700 K": 147}, "D3(BJ)_dispersion's_part_of_PBE0's_value_kJ_per_mol": -0.5}, "saddle_in_ωB97M-V_with_PBE0's_charges_and_orders": {"imaginary_wavenumber_cm⁻¹": 323, "breaking": [{"bond": "C–H", "length_Å": 1.899, "order": 0.15}, {"bond": "Ge–O", "length_Å": 2.118, "order": 0.4}], "forming": [{"bond": "Ge–H", "length_Å": 1.648, "order": 0.72}], "moving_hydrogen's_intrinsic_charge_e": -0.11, "centre's_intrinsic_charge_e": 0.64, "atoms_Å": "Ge 0.000 0.000 0.000; C -3.152 -1.364 2.054; C -1.912 -0.501 1.950; O -0.992 -1.091 1.045; H -2.885 -2.369 2.381; H -3.856 -0.942 2.772; H -3.645 -1.442 1.086; H -2.189 0.511 1.625; H -1.438 -0.399 2.932; C 1.858 -1.964 1.968; C 2.088 -0.740 1.148; O 1.532 0.359 1.418; H 2.388 -1.825 2.915; H 2.250 -2.850 1.473; H 0.796 -2.077 2.176; H 2.951 -0.734 0.473; H 1.053 -1.212 -0.372"}}, "rates": {"method": "Transition-state theory for this one path, with no tunnelling or recrossing. It's capped where the step or its reverse would outrun the collisions of hard spheres 5 Å across. It's the forward rate alone, in the high-pressure limit, so a small molecule at a reactor's pressure can be far slower, and a surface far faster. The rates aren't checked against measurements, and an error of 10 kJ/mol changes one 8-fold at 300 °C. The methods share their entropies, whose error can be tenfold too, and isn't in the spread.", "200 °C": {"log10_of_the_rate_per_s": {"ωB97M-V": -3.2, "PBE0-D3(BJ)": -2.2, "r²SCAN-D4": -1.5, "ωB97M(2)": -3.8, "CCSD(T)": -3.7}, "spread_across_methods_in_powers_of_ten": 2.3, "in_ωB97M-V": {"set_by": "the saddle", "ΔH_kJ_per_mol": 146, "log10_of_the_prefactor_of_exp(−ΔH/RT)_per_s": 12.8}}, "300 °C": {"log10_of_the_rate_per_s": {"ωB97M-V": -0.3, "PBE0-D3(BJ)": 0.5, "r²SCAN-D4": 1.1, "ωB97M(2)": -0.8, "CCSD(T)": -0.7}, "spread_across_methods_in_powers_of_ten": 1.9, "in_ωB97M-V": {"set_by": "the saddle", "ΔH_kJ_per_mol": 146, "log10_of_the_prefactor_of_exp(−ΔH/RT)_per_s": 12.9}}, "400 °C": {"log10_of_the_rate_per_s": {"ωB97M-V": 1.7, "PBE0-D3(BJ)": 2.5, "r²SCAN-D4": 3.0, "ωB97M(2)": 1.4, "CCSD(T)": 1.4}, "spread_across_methods_in_powers_of_ten": 1.6, "in_ωB97M-V": {"set_by": "the saddle", "ΔH_kJ_per_mol": 145, "log10_of_the_prefactor_of_exp(−ΔH/RT)_per_s": 13.0}}}, "species": [{"species": "Ge(OEt)2", "name": "diethoxogermanium", "formula": "C4H10GeO2", "spin": "singlet", "spins_tried": ["singlet", "triplet"], "starts_relaxed": {"by the learned potential": 38, "by DFT, until clearly higher": 6}, "in_PBE0-D3(BJ)": {"bonds_to_the_centre": [{"ligand": "OEt", "count": 1, "distances_Å": {"Ge–O": 1.794}, "bond_order": 0.9, "relaxed_force_constant_N_per_m": 332, "ligand's_intrinsic_charge_e": -0.42}, {"ligand": "OEt", "count": 1, "distances_Å": {"Ge–O": 1.769}, "bond_order": 0.97, "relaxed_force_constant_N_per_m": 366, "ligand's_intrinsic_charge_e": -0.39}], "angles_degrees": {"O–Ge–O": [98]}, "centre's_charge_e": {"intrinsic": 0.81, "Bader": 1.27}, "dipole_moment_D": 1.47, "highest_filled_level_eV": -7.41, "orbital_gap_eV": 5.9, "zero_point_energy_kJ_per_mol": 369.3, "entropy_at_298_K_J_per_mol_K": 414, "strongest_harmonic_infrared_bands_[cm⁻¹,km/mol]": [[603, 123], [1095, 153], [1126, 147], [1136, 91], [3044, 125]], "atoms_Å": "Ge 0.000 0.000 0.000; C -2.214 -3.106 0.056; C -1.806 -1.929 0.912; O -0.453 -1.594 0.686; H -1.565 -3.961 0.254; H -3.245 -3.397 0.267; H -2.137 -2.858 -1.004; H -2.466 -1.072 0.708; H -1.925 -2.174 1.972; C 2.576 -2.399 -0.752; C 2.458 -1.403 0.379; O 1.752 -0.243 -0.028; H 1.589 -2.765 -1.042; H 3.179 -3.256 -0.442; H 3.049 -1.940 -1.621; H 1.964 -1.868 1.237; H 3.450 -1.071 0.698"}}, {"species": "GeH(OEt)", "name": "ethoxohydridogermanium", "formula": "C2H6GeO", "spin": "singlet", "spins_tried": ["singlet", "triplet"], "starts_relaxed": {"by the learned potential": 38, "by DFT, until clearly higher": 4}, "in_PBE0-D3(BJ)": {"bonds_to_the_centre": [{"ligand": "H", "count": 1, "distances_Å": {"Ge–H": 1.616}, "bond_order": 0.94, "relaxed_force_constant_N_per_m": 187, "ligand's_intrinsic_charge_e": -0.16}, {"ligand": "OEt", "count": 1, "distances_Å": {"Ge–O": 1.771}, "bond_order": 1.04, "relaxed_force_constant_N_per_m": 376, "ligand's_intrinsic_charge_e": -0.36}], "angles_degrees": {"H–Ge–O": [95]}, "centre's_charge_e": {"intrinsic": 0.52, "Bader": 1.04}, "dipole_moment_D": 0.93, "highest_filled_level_eV": -6.89, "orbital_gap_eV": 4.71, "zero_point_energy_kJ_per_mol": 200.9, "entropy_at_298_K_J_per_mol_K": 327, "strongest_harmonic_infrared_bands_[cm⁻¹,km/mol]": [[624, 75], [794, 47], [1101, 74], [1131, 131], [1794, 415]], "atoms_Å": "Ge 0.000 0.000 0.000; H -0.972 -0.801 -1.012; C 2.208 -0.842 -2.953; C 1.642 -1.553 -1.746; O 1.505 -0.661 -0.658; H 1.521 -0.067 -3.299; H 2.369 -1.547 -3.771; H 3.162 -0.371 -2.709; H 2.316 -2.356 -1.430; H 0.671 -2.002 -1.988"}}, {"species": "MeCHO", "name": "acetaldehyde", "formula": "C2H4O", "smiles": "CC=O", "spin": "singlet"}], "run_times": ["search over shapes, conformers and spins, with the learned potential OrbMol-v2, 3 runs (7 to 17 atoms): 18 to 93 s each on 4 vCPUs (AMD EPYC).", "PBE0-D3(BJ) relaxations and vibrations, in the DFT code (17 atoms): 242 s on 8 vCPUs (AMD EPYC).", "single points in four functionals, with PBE0's charges and bond orders, in the DFT code, 3 runs (17 atoms): 94 to 107 s each on 8 vCPUs (AMD EPYC).", "PBE0-D3(BJ) relaxations and vibrations, in the DFT code, 2 runs (7 to 10 atoms): 23 to 128 s each on 4 vCPUs (AMD EPYC).", "single points in four functionals, with PBE0's charges and bond orders, in the DFT code, 2 runs (7 to 10 atoms): 18 to 106 s each on 4 vCPUs (AMD EPYC).", "CCSD(T) in a triple-zeta basis, and MP2 in a quadruple-zeta one, in the DFT code, 3 runs (17 atoms): 247 to 289 s each on 16 vCPUs (AMD EPYC, Intel Xeon).", "CCSD(T) in a triple-zeta basis, and MP2 in a quadruple-zeta one, in the DFT code (10 atoms): 38 s on 8 vCPUs (AMD EPYC).", "CCSD(T) in a triple-zeta basis, and MP2 in a quadruple-zeta one, in the DFT code (7 atoms): 10 s on 4 vCPUs (AMD EPYC).", "search for the saddle point, with the learned potential OrbMol-v2 (17 atoms): 212 s on 4 vCPUs (AMD EPYC).", "PBE0-D3(BJ) saddle search and vibrations, in the DFT code (17 atoms): 447 s on 8 vCPUs (AMD EPYC).", "ωB97M-V saddle search, relaxations and vibrations, in the DFT code (17 atoms): 210 s on 16 vCPUs (AMD EPYC)."]}